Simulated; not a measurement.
{"formula": "CsPb(BF4)Br2", "space_group": "P-4m2", "property": "refractive index and optical absorption", "method": {"name": "r²SCAN+rVV10 by independent particles, moved to HSE06's gap, without excitons, local fields, phonons or spin–orbit coupling", "program": "dft", "known_error": "In our tests on 54 crystals with direct gaps over 1.2 eV, it missed the refractive index measured below the gap by 3% on average, while Abbe numbers were about a quarter too high, and absorption near the edge was often only half the measured."}, "notes": ["Local fields, which are strong in a molecule or a molecular ion, would lower the index most along its bonds, and can halve the birefringence. If p, d or f levels of Pb form a band edge, spin–orbit coupling mixes them, which can shrink the spread between polarisations.", "The onsets share the error of HSE06's gap. In our tests on ten halides of Tl or Pb, HSE06 without spin–orbit coupling missed the measured gap by 0.3 eV on average, either way.", "In our tests on five halides of Tl or Pb, HSE06's gap with the coupling was 0.4 to 1.0 eV narrower than the measured one.", "The remaining notes are on the crystal's structure and ground state.", "Without spin–orbit coupling, the gap in r²SCAN+rVV10 of a halide of Tl or Pb is typically about 10% too narrow.", "With spin–orbit coupling a gap in r²SCAN+rVV10 is usually too narrow, so it needn't be nearer the real one than the gap without."], "caution": "Some of these results are doubtful; see the notes after them.", "structure": {"cell": {"a": 5.623, "c": 6.669}, "sites": [["Cs", "1a", 0, 0, 0], ["Pb", "1c", 0.5, 0.5, 0.5], ["B", "1b", 0.5, 0.5, 0], ["Br", "2g", 0, 0.5, 0.3681], ["F", "4k", 0.2967, 0.5, 0.8777]], "relaxed_in": "r²SCAN+rVV10", "starting_structure": "a calculated one from the Alexandria database"}, "values": {"refractive_index_at_long_wavelengths": 1.8, "electronic_permittivity": 3.23, "refractive_index_at_589_nm": 1.86, "refractive_index_at_589_nm_by_polarisation": {"across c": 1.95, "along c": 1.67}, "birefringence_at_long_wavelengths": 0.219, "birefringence_at_589_nm": 0.274, "abbe_number": 17, "onset_of_direct_absorption_at_1_per_μm_eV": 3.97, "onset_above_band_gap_eV": 0.18, "onset_of_direct_absorption_at_10_per_μm_eV": 3.98, "direct_absorption_at_589_nm_per_μm": 0, "efficiency_of_an_ideal_solar_cell_0.5_μm_thick_by_direct_absorption_percent": 0.0}, "ground_state": {"method": "r²SCAN+rVV10", "program": "dft", "energy_above_hull_meV_per_atom": 28, "magnetic_order": "none"}, "notes_on_the_results": {"notes": ["Every transition is moved up by 0.37 eV, which makes the least direct gap 3.97 eV, as in HSE06. The band gap in HSE06 is 3.79 eV, and without phonons nothing is absorbed between the two.", "The transition across r²SCAN+rVV10's least direct gap, at M, is allowed: its Kane energy 2|p|²/m is 7.79 eV, as a mean over polarisations (12 across c and 0.00 along c). That is summed over the 2 transitions within about 0.03 eV of the lowest.", "Some polarisation reaches 1 per μm at 3.97 eV, and at 4.78 eV all of them do, a spread of 0.81 eV. By axis, it is first reached at 3.97 eV across c and 4.78 eV along c.", "Up to 11 eV, the mean ε₂, smoothed by 0.1 eV, has peaks of 4.6 at 5.2 eV, 3.0 at 5.7 eV, 2.4 at 7.2 eV and 2.9 at 8.7 eV.", "Spin–orbit coupling, which is left out, narrows the least direct gap by 1.03 eV, and may move the onsets by as much. A solar cell's efficiency could be far from this one."]}, "run_times": {"this_property": ["HSE06 single point with band energies (9 atoms, 32 k-points, bands at 1 k-point): 9 s on 16 vCPUs (Intel Xeon).", "r²SCAN+rVV10 single point with independent-particle optics (9 atoms, 5×5×5 k-mesh, 74 bands, k·p interpolation between the k-points): 52 s on 4 vCPUs (Intel Xeon).", "r²SCAN+rVV10 single point with independent-particle optics (9 atoms, 5×5×5 k-mesh, 1 k-point for the optics, 21 empty bands): 30 s on 4 vCPUs (Intel Xeon).", "Together these used 7.9 vCPU-minutes."]}}